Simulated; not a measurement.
{"fragment": "CH3C(CH)O", "formula": "C3H4O", "face": "Ru(10-15)", "about": "Part of a network of reactions for the thermal atomic layer deposition of Ru on itself. The slab was cut from the crystal at rev-vdW-DF2's lattice (a = 2.711, c = 4.276 Å), and is 7.2 Å thick, with its lowest 50% of atoms held. It has narrow (0001) terraces, between steps of both close-packed sorts. In rev-vdW-DF2's tests of this slab with Cl, CO and an adatom, a finer k-mesh than the energies' moved an energy of adsorption by up to 0.01 eV (0.6%), a wider cell (where the site was the same) by 0.01 eV (0.6%), and more held layers by 0.13 eV (7.0%), where the percentages are of those energies' mean size.", "method": "Plane-wave PAW DFT. rev-vdW-DF2 made the structures and vibrations, from starts that learned potentials proposed, and r²SCAN+rVV10, optB88-vdW and RPBE are single points on those structures. optB88-vdW is close kin to rev-vdW-DF2, so their agreement shows little, and RPBE has no dispersion, so it binds large fragments too weakly. A star marks what is adsorbed. Each fragment is alone in its cell on a clean face, where a film that grows is crowded and rough. Energies are electronic, with no zero-point energy unless they say so. The slab is Ru80, with its lowest 40 atoms held, in a cell of 1.35 nm² by 25 Å, with a dipole correction. Its k-mesh is 2×2 shifted for structures and 3×3 for energies, which are extrapolated from a Gaussian smearing of 0.2 eV. Each energy had a search for lower electronic states. rev-vdW-DF2's also tested for a magnet, and the other methods have spin only where it found one. Free molecules and solids were relaxed in rev-vdW-DF2 too, in cells and meshes of their own, and each method has one cutoff for them and the slab. Atoms count as bonded within 1.22 times the sum of their covalent radii plus 0.1 Å, and hollows of different stacking aren't told apart. Wavenumbers are with the slab held still, so by the reduced mass the stretch of a bond to one of its atoms is too low, by up to about half where that atom is much the lighter.", "search": "The learned potential PET-MAD relaxed 112 starts, which were made by docking it at random sites. It then tried 64 changes to the lowest. Another learned potential relaxed 144 more starts. DFT relaxed 5 of the proposed structures.", "known_errors": ["Against 9 binding energies of H, O and small molecules on Ru, Rh and Ir, derived from measurements, the mean absolute error was 0.33 eV (29% of the mean size) in rev-vdW-DF2, 0.49 (43%) in r²SCAN+rVV10, 0.33 (29%) in optB88-vdW and 0.29 (25%) in RPBE. In rev-vdW-DF2, all of them were too strong. RPBE's error is mostly that of NH₃ and two alkanes, which it binds too weakly or not at all. In rev-vdW-DF2, 7 differences between them of over 0.2 eV (0.61 on average) were 25% off, and 100% had the right sign. So rev-vdW-DF2 missed our pass mark (0.2 eV and 25%, with differences under 50% off and 85% right in sign). Trends between faces are barely tested. No measured case had a halogen, a precursor or a large ligand, or was on Mo or a compound.", "A random 75 early fragments were searched again, about three times as hard and from another seed. In rev-vdW-DF2 that found a state over 0.1 eV lower (3% of a mean formation energy) in 6 of them, by at most 0.8 eV. The larger ones among them had had about 50 to 65 starts on PET-MAD, where later ones have 112."], "formation_energy_eV": {"reaction": "3 CH4(g) + H2O(g) → CH3C(CH)O* + 5 H2(g)", "rev-vdW-DF2": 1.84, "r²SCAN+rVV10": 2.0, "optB88-vdW": 1.83, "RPBE": 3.36, "range": "1.53 eV, 68% of their mean size (0.17 eV without RPBE)", "signs": "agree"}, "in_rev-vdW-DF2": {"bonded": "C to 2 Ru; O to 2 Ru", "bonds_to_the_slab_Å": {"C1–Ru(s)": [2.08, 2.17], "O8–Ru(s)": [2.07, 2.22]}, "own_bonds_Å": {"C1–H2": 1.1, "C1–C3": 1.41, "C3–C4": 1.5, "C4–H5": 1.1, "C4–H6": 1.1, "C4–H7": 1.1, "C3–O8": 1.35}, "bader_charge_e": -0.73, "bader_charges_e": {"C1": -0.33, "H2": 0.04, "C3": 0.49, "C4": 0.03, "H5": 0.03, "H6": 0.03, "H7": 0.02, "O8": -1.05}, "work_function_eV": {"clean": 4.87, "with_it": 4.52}, "d_band_centre_of_the_bonded_atoms_when_clean_eV": -1.42, "largest_move_of_a_slab_atom_Å": 0.08, "wavenumbers_cm-1": "76 112 155 202 250 303 336 518 529 619 772 833 978 992 1052 1223 1326 1350 1418 1428 2930 2986 3002 3043", "poses_and_their_eV_above_it_on_the_structures_mesh": [["C to 2 Ru; O to 2 Ru", 0.0], ["C to 3 Ru; H to 1 Ru; C to 1 Ru; O to 2 Ru", 0.0], ["C to 2 Ru; O to 1 Ru", 0.1], ["C to 2 Ru; C to 1 Ru; O to 1 Ru", 0.16]], "structure_Å": "C1 0.00 0.00 0.63; H2 -0.14 -0.87 1.29; C3 0.22 1.22 1.31; C4 0.42 1.31 2.79; H5 1.11 2.12 3.05; H6 -0.55 1.54 3.27; H7 0.80 0.36 3.20; O8 -0.02 2.42 0.72; Ru(s) -0.27 -0.17 -1.43; Ru(s) 2.04 0.10 -0.13; Ru(s) -0.55 2.56 -1.43; Ru(s) 1.82 2.81 -0.15"}, "run_times": ["a search for a fragment's poses with the learned potential PET-MAD (88 atoms): 762 s on 16 vCPUs (Intel Xeon).", "relaxations with a learned potential, and not DFT (88 atoms): 36 s on one shared H100.", "rev-vdW-DF2 relaxation of a slab, 6 runs (80 to 88 atoms): 45 to 933 s each on 16 vCPUs (AMD EPYC, Intel Xeon).", "rev-vdW-DF2 single point on a slab, with a search for lower electronic states, 4 runs (80 to 88 atoms): 31 to 885 s each on 16 vCPUs (AMD EPYC, Intel Xeon).", "r²SCAN+rVV10 single point on a slab, with a search for lower electronic states, 2 runs (80 to 88 atoms): 170 to 476 s each on 16 vCPUs (AMD EPYC, Intel Xeon).", "optB88-vdW single point on a slab, with a search for lower electronic states, 2 runs (80 to 88 atoms): 45 to 389 s each on 16 vCPUs (AMD EPYC, Intel Xeon).", "RPBE single point on a slab, with a search for lower electronic states, 2 runs (80 to 88 atoms): 39 to 83 s each on 16 vCPUs (AMD EPYC, Intel Xeon).", "rev-vdW-DF2 force constants of an adsorbate by finite differences in the DFT code, 2 runs (88 atoms): 711 to 2,066 s each on 16 vCPUs (Intel Xeon)."]}